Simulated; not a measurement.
{"formula": "WMoO6", "space_group": "P2_1/c", "property": "lattice thermal conductivity", "of": {"temperature_K": 300}, "method": {"name": "harmonic phonons by finite displacements in r²SCAN", "program": "Our DFT code for the forces and phonopy 4.13 for the interpolation, with our own scripts for the force constants and sums", "known_error": "In our tests of r²SCAN, 11 of 136 crystals with a measured structure had an imaginary mode, and in 7 crystals whose lowest mode was at 20i to 73i cm⁻¹, VASP's lay within 9 cm⁻¹ of it."}, "notes": ["The values leave out spin–orbit coupling."], "values": {"conductivity_W_per_m_K": null}, "structure": {"cell": {"a": 5.208, "b": 5.319, "c": 9.074, "beta": 125.02}, "sites": [["W", "2a", 0, 0, 0], ["Mo", "2d", 0.5, 0, 0.5], ["O", "4e", 0.1781, 0.2167, 0.4626], ["O", "4e", 0.2476, 0.7171, 0.4626], ["O", "4e", 0.3247, 0.0095, 0.2503]], "relaxed_in": "r²SCAN", "starting_structure": "a calculated one from the Materials Project"}, "ground_state": {"method": "r²SCAN", "program": "our DFT code", "energy_above_hull_meV_per_atom": 75, "magnetic_order": "none"}, "notes_on_the_results": {"notes": ["No conductivity was calculated, since the Boltzmann equation needs every phonon to be real.", "There are imaginary modes at 7 of the 8 wavevectors that were calculated. The lowest calculated mode is 353i cm⁻¹ at Γ. It has 73% of its kinetic energy on O, 14% on Mo and 13% on W, and moves the atoms mostly along b. O moves furthest. So the crystal would distort at 0 K.", "The remaining notes are on the crystal's structure and ground state.", "Another structure of this formula, one from our own calculations in space group Pmn2_1, lies 72 meV per atom below the crystal.", "At its size, the gap in r²SCAN is typically 20 to 40% too narrow, by our tests, and can be under half the real one."]}, "run_times": {"this_property": ["Our DFT code, r²SCAN single point, 118 runs: from 14 s (16 atoms, 256 k-points) to 51 s (32 atoms, 128 k-points) on 16 vCPUs (AMD EPYC), summing to 68 min.", "Our DFT code, r²SCAN DFPT permittivity and Born charges with their ground state (16 atoms, 120 k-points, further k-points of its own for the field's response): 57 s on 16 vCPUs (AMD EPYC).", "phonopy, phonon spectrum and thermal properties from given force constants (16 atoms): 15 s on 4 vCPUs (Intel Xeon).", "phonopy, phonon density of states from given force constants (16 atoms): 6 s on 4 vCPUs (Intel Xeon).", "Together these used 18 vCPU-hours."]}}